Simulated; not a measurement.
{"formula": "CsK2AgO2", "space_group": "I4/mmm", "property": "Bader charges", "method": {"name": "r²SCAN+rVV10, with Bader's analysis of the density", "program": "our DFT code", "known_error": "In our tests on over 100 crystals, our DFT code's and VASP's mean charges of an element differed by 0.01 e in the median, and by about 0.3 e at most, in perchlorates, where our DFT code's match a calculation with all the electrons."}, "notes": ["A Bader charge is not an oxidation state: in a salt it's usually smaller, and in an alloy it also counts how the atoms share the space.", "Our own script averages the atoms' charges, and gives any maximum of the density on a bond between two like atoms of a non-metal or metalloid to those atoms.", "The remaining notes are on the crystal's structure and ground state.", "r²SCAN+rVV10 puts Cu's and Ag's filled d levels too high, so such a compound's gap is typically 0.8 to 1.5 eV too narrow, and can close."], "caution": "The crystal's structure or ground state is in some doubt; see the notes after the results.", "structure": {"cell": {"a": 5.315, "c": 9.835}, "sites": [["Cs", "2a", 0, 0, 0], ["K", "4d", 0, 0.5, 0.25], ["Ag", "2b", 0, 0, 0.5], ["O", "4e", 0, 0, 0.2965]], "relaxed_in": "r²SCAN+rVV10", "starting_structure": "a calculated one, made by putting other elements into a structure from the Materials Project or the Crystallography Open Database and relaxing it with the learned potential PET-OMat"}, "values": {"mean_charges_e": {"Cs": 0.77, "K": 0.79, "Ag": 0.17, "O": -1.26}, "mean_basin_volumes_Å3": {"Cs": 35.8, "K": 19.4, "Ag": 30.0, "O": 17.2}}, "ground_state": {"method": "r²SCAN+rVV10", "program": "our DFT code", "energy_above_hull_meV_per_atom": 15, "magnetic_order": "none"}, "notes_on_the_results": {"notes": ["The remaining notes are on the crystal's structure and ground state.", "The crystal's relaxation began in space group I4mm with 6 atoms in the primitive cell, and ended within 0.03 Å of the higher symmetry of space group I4/mmm.", "The crystal lies 15 meV per atom above another structure of this formula, one built by analogy with a form of CsK₂AuO₂, in space group Pnma."]}, "run_times": {"this_property": ["Our DFT code, r²SCAN+rVV10 single point with Bader charges (6 atoms, 245 k-points): 26 s on 4 vCPUs (Intel Xeon)."]}}